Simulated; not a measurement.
{"formula": "Sr2PtBr8", "space_group": "C2/m", "property": "spin–orbit splittings at the band edges", "method": {"name": "r²SCAN with spin–orbit coupling", "program": "dft", "known_error": "In our tests on 11 semiconductors with no atom heavier than tellurium, r²SCAN's split-off energies were typically 5% under the measured ones (in Carrier and Wei, arXiv:cond-mat/0403409), while its gaps are usually too narrow, and its spin splittings have had only one test against measurement (Sakano et al., arXiv:1205.3005)."}, "notes": ["The bands, and so the gap, were made self-consistent with spin–orbit coupling, with no atom moved.", "The crystal has an inversion, which with time reversal keeps every level twofold, so no band's spins are split.", "Coordinates of k are in the reciprocal axes of the conventional cell.", "The remaining notes are on the crystal's structure and ground state.", "In our tests on compounds of Rh, Ir, Pd, Pt or Au with oxygen or a halogen, the gap in r²SCAN+rVV10 was typically 30 to 50% narrower than HSE06's, which may itself be too wide."], "values": {"r²SCAN_gap_without_the_coupling_eV": 1.5, "r²SCAN_gap_with_the_coupling_eV": 1.5, "valence_top_at": "zone-boundary point k = (1, 0, 0)", "conduction_bottom_at": "zone-boundary point k = (0.5, 0.5, −0.5)", "valence_spin_splitting_meV": 0, "valence_spin_splitting_coefficient_α_eV_Å": 0, "conduction_spin_splitting_meV": 0, "conduction_spin_splitting_coefficient_α_eV_Å": 0}, "structure": {"cell": {"a": 15.49, "b": 6.666, "c": 7.166, "beta": 92.35}, "sites": [["Sr", "4i", 0.1373, 0, 0.543], ["Pt", "2a", 0, 0, 0], ["Br", "4i", 0.1605, 0, 0.9757], ["Br", "4i", 0.3189, 0, 0.4405], ["Br", "8j", 0.0159, 0.2505, 0.2523]], "relaxed_in": "r²SCAN+rVV10", "starting_structure": "a calculated one from the Alexandria database"}, "ground_state": {"method": "r²SCAN+rVV10", "program": "dft", "energy_above_hull_meV_per_atom": 71, "magnetic_order": "none"}, "notes_on_the_results": {"notes": ["Without the coupling, neither edge is a threefold level that lies clear of the other bands, so no split-off energy is given."]}, "run_times": {"this_property": ["r²SCAN single point, 2 runs (11 atoms): 10 s (36 k-points) and 22 s (120 k-points) on 4 vCPUs (Intel Xeon).", "r²SCAN single point with band energies, 2 runs (11 atoms, 36 k-points): 11 s (bands at 53 k-points) and 14 s (bands at 79 k-points) on 16 vCPUs (Intel Xeon).", "r²SCAN+SOC single point with band energies (11 atoms, 36 k-points, with a search for the band edges over many further k-points): 16 s on 16 vCPUs (Intel Xeon).", "Together these used 13 vCPU-minutes."]}}